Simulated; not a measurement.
{"formula": "Rh2MnIn", "space_group": "Fm-3m", "property": "orbital make-up of the electronic states", "method": {"name": "r²SCAN, with Löwdin's projections of the states", "program": "our DFT code", "known_error": "In our tests on 61 crystals, our DFT code and VASP agreed within 0.05 eV on a centre and 1 point on a share nine times in ten, but another choice of orbitals often changes a share by 10 to 60% of itself, and typically moves a centre by 0.1 eV, or by 0.3 for an early metal's d and 0.7 for a metal's p."}, "notes": ["Our DFT code projects the states on free atoms' orbitals, made orthogonal by Löwdin's method, and our own script averages over energy, so counts and shares are approximate.", "A shell's centre is the mean energy of the middle 80% of its filled states, over all its element's atoms, and its marks are the means around their 10% and 90% points. Its count includes its share of the bonds, so a formally empty shell has one too.", "Energies are from the Fermi level, and states are counted down to −12 eV, or −17 for In 5s and In 5p. A shell may have gaps between its marks, so its centre is a mean and needn't be a level. Weight in a distant band can pull a mark far out, and the centre too.", "Densities of states are of both spins, and are converged to about 5%, except beside narrow peaks and in dips. Those at the Fermi level are averaged over about 0.1 eV, so beside a steep edge they take in its tail.", "The rest of the states lies in shells that aren't named, such as most elements' outer s, or in no orbital, as between the atoms. Most metals' empty p shells aren't projected on, so their neighbours' counts and shares take in part of that weight.", "These states are calculated without spin–orbit coupling, which would split In 5p.", "The remaining notes are on the crystal's structure and ground state.", "r²SCAN can give a metal moments that are too large, or that the real one lacks, and can choose the wrong order."], "caution": "The crystal's structure or ground state is in some doubt; see the notes after the results.", "structure": {"cell": {"a": 6.252}, "sites": [["Rh", "8c", 0.25, 0.25, 0.25], ["Mn", "4a", 0, 0, 0], ["In", "4b", 0.5, 0.5, 0.5]], "relaxed_in": "r²SCAN", "starting_structure": "a calculated one from the Open Quantum Materials Database"}, "values": {"filled_shells": {"Rh 4d": {"electrons_per_atom": 8.5, "centre_eV": -2.33, "lower_mark_eV": -4.3, "upper_mark_eV": -0.9}, "Mn 3d": {"electrons_per_atom": 5.4, "centre_eV": -2.85, "lower_mark_eV": -4.3, "upper_mark_eV": -1.1}, "In 5s": {"electrons_per_atom": 1.2, "centre_eV": -6.46, "lower_mark_eV": -8.0, "upper_mark_eV": -2.1}, "In 5p": {"electrons_per_atom": 2.2, "centre_eV": -3.55, "lower_mark_eV": -5.6, "upper_mark_eV": -1.1}}, "states_at_the_fermi_level_per_eV_per_atom": 0.33, "mean_states_per_eV_per_atom_in_ranges_from_the_fermi_level": {"−1.5 to 0 eV": 0.98, "−0.3 to 0 eV": 0.31, "0 to 0.3 eV": 0.32, "0 to 1.5 eV": 0.41}, "shares_at_the_fermi_level_percent": {"Rh 4d": 66, "Mn 3d": 14, "In 5p": 11, "In 5s": 2, "the rest": 7}, "states_at_the_fermi_level_per_eV_per_atom_of_its_element": {"Rh 4d": 0.44, "Mn 3d": 0.18, "In 5s": 0.032, "In 5p": 0.15}}, "ground_state": {"method": "r²SCAN", "program": "our DFT code", "energy_above_hull_meV_per_atom": 0, "magnetic_order": "antiferromagnetic"}, "notes_on_the_results": {"notes": ["Within 1.5 eV of the Fermi level the density of states, per eV and atom and averaged over about 0.1 eV, is highest (1.68) at the lower end of that range. Within 1.5 eV of the Fermi level it is lowest (0.24) at +0.40 eV.", "The remaining notes are on the crystal's structure and ground state.", "In its magnetic order, a distortion shifts atoms by up to 0.02 Å, which is averaged out in the structure that is given."]}, "run_times": {"this_property": ["Our DFT code, r²SCAN single point with density of states (16 atoms, 10×10×10 k-mesh, 17×17×17 k-mesh for the density of states, spin-polarised): 3.9 min on 16 vCPUs (AMD EPYC)."]}}